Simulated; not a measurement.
{"formula": "Mn3Ni", "space_group": "P6_3/mmc", "property": "shifts of the vibrations at Γ with pressure", "method": {"name": "harmonic modes at Γ, from force constants by displacements in r²SCAN, in cells with 2% less and more volume, with the shape and atoms relaxed, in the same magnetic order", "program": "The DFT code, with our own scripts for the modes and their slopes", "known_error": "In our only test on a metal, Sb, the slope was nearly twice the measured one, while in 14 insulators without moments, half of 62 measured slopes, all under 10 cm⁻¹ per GPa, were met within 0.4."}, "notes": ["A Grüneisen parameter is −d ln ν/d ln V, and a slope is that times the frequency over the bulk modulus, both at zero pressure and 0 K.", "In our tests, two codes' Grüneisen parameters differed by up to 0.15 for lines above 170 cm⁻¹, and mostly by up to 0.4 for those from 90 to 150, and none under 90 was compared. For a line near 90 cm⁻¹ that pressure softens fast, they were −5.9 and −4.4.", "In our tests on 20 non-magnetic metals in r²SCAN, 1.5 times the k-points along each axis changed the highest line's Grüneisen parameter by 3% or less in 18, and by 10 and 14% in the other two.", "The magnetic order lowers the symmetry, and so splits some lines. Their means are given.", "The k-points can move a metal's low modes far: in our tests a denser mesh raised one by half in one metal, and made a large imaginary one real in another.", "The remaining notes are on the crystal's structure and ground state.", "r²SCAN can give a metal moments that are too large, or that the real one lacks, and can choose the wrong order.", "r²SCAN's large moments on Mn made several metals' volumes over 5% too large in our tests."], "caution": "Some of these results are doubtful; see the notes after them.", "structure": {"cell": {"a": 5.273, "c": 4.309}, "sites": [["Mn", "6h", 0.8291, 0.6582, 0.25], ["Ni", "2c", "1/3", "2/3", 0.25]], "relaxed_in": "r²SCAN", "starting_structure": "a calculated one from the Open Quantum Materials Database"}, "values": {"highest_mode_slope_cm-1_per_GPa": 3.4, "highest_mode_gruneisen_parameter": 1.3, "least_gruneisen_parameter_of_modes_from_50_cm-1": 1.0, "modes": [{"frequency_cm-1": 80, "symmetry": "A2g", "allowed_in": "neither Raman nor infrared", "gruneisen_parameter": 3.3, "slope_cm-1_per_GPa": 2.3, "kinetic_energy_and_motion": "Mn 100%"}, {"frequency_cm-1": 139, "symmetry": "E2g", "allowed_in": "Raman", "gruneisen_parameter": 1.1, "slope_cm-1_per_GPa": 1.4, "kinetic_energy_and_motion": "Mn 100%"}, {"frequency_cm-1": 144, "symmetry": "E1g", "allowed_in": "Raman", "gruneisen_parameter": 1.4, "slope_cm-1_per_GPa": 1.8, "kinetic_energy_and_motion": "Mn 100%"}, {"frequency_cm-1": 160, "symmetry": "E2g", "allowed_in": "Raman", "gruneisen_parameter": 1.0, "slope_cm-1_per_GPa": 1.5, "kinetic_energy_and_motion": "Ni 72%, Mn 28%"}, {"frequency_cm-1": 162, "symmetry": "B1g", "allowed_in": "neither Raman nor infrared", "gruneisen_parameter": 1.5, "slope_cm-1_per_GPa": 2.1, "kinetic_energy_and_motion": "Ni 86%"}, {"frequency_cm-1": 189, "symmetry": "B1u", "allowed_in": "neither Raman nor infrared", "gruneisen_parameter": 1.56, "slope_cm-1_per_GPa": 2.6, "kinetic_energy_and_motion": "Mn 100%"}, {"frequency_cm-1": 204, "symmetry": "E1u", "allowed_in": "infrared", "gruneisen_parameter": 1.77, "slope_cm-1_per_GPa": 3.2, "kinetic_energy_and_motion": "Ni 71%, Mn 29%"}, {"frequency_cm-1": 206, "symmetry": "A2u", "allowed_in": "infrared", "gruneisen_parameter": 2.03, "slope_cm-1_per_GPa": 3.7, "kinetic_energy_and_motion": "Ni 74%, Mn 26%"}, {"frequency_cm-1": 220, "symmetry": "E2u", "allowed_in": "neither Raman nor infrared", "gruneisen_parameter": 1.38, "slope_cm-1_per_GPa": 2.7, "kinetic_energy_and_motion": "Mn 100%"}, {"frequency_cm-1": 236, "symmetry": "E1u", "allowed_in": "infrared", "gruneisen_parameter": 1.36, "slope_cm-1_per_GPa": 2.9, "kinetic_energy_and_motion": "Mn 98%"}, {"frequency_cm-1": 244, "symmetry": "E2g", "allowed_in": "Raman", "gruneisen_parameter": 1.86, "slope_cm-1_per_GPa": 4.0, "kinetic_energy_and_motion": "Mn 73%, Ni 27%"}, {"frequency_cm-1": 265, "symmetry": "B1g", "allowed_in": "neither Raman nor infrared", "gruneisen_parameter": 1.68, "slope_cm-1_per_GPa": 4.0, "kinetic_energy_and_motion": "Mn 86%"}, {"frequency_cm-1": 271, "symmetry": "B2u", "allowed_in": "neither Raman nor infrared", "gruneisen_parameter": 1.14, "slope_cm-1_per_GPa": 2.7, "kinetic_energy_and_motion": "Mn 100%"}, {"frequency_cm-1": 293, "symmetry": "A1g", "allowed_in": "Raman", "gruneisen_parameter": 1.3, "slope_cm-1_per_GPa": 3.4, "kinetic_energy_and_motion": "Mn 100%"}], "bulk_modulus_GPa": 112, "percent_change_of_axes_for_1_percent_of_volume": {"a": 0.33, "c": 0.35}}, "ground_state": {"method": "r²SCAN", "program": "dft", "energy_above_hull_meV_per_atom": 22, "magnetic_order": "ferrimagnetic"}, "notes_on_the_results": {"notes": ["If it's really a metal, free electrons largely hide the infrared lines.", "A separate calculation of its harmonic spectrum, by frozen waves, found no imaginary mode at its own wavevectors.", "The remaining notes are on the crystal's structure and ground state.", "Another structure of this formula, one built by analogy with a form of Mn₃Fe, in space group P4/mmm, lies 15 meV per atom below the crystal.", "A non-collinear magnetic order, of which none was calculated, is likely to be lower.", "In its magnetic order, a distortion strains the crystal by up to 0.7% and shifts atoms by up to 0.07 Å, which is averaged out in the structure that is given."]}, "run_times": {"this_property": ["r²SCAN relaxation in a fixed cell, 6 runs (8 atoms, 864 k-points, spin-polarised): from 15 s (1 step) to 27 s (3 steps) on 16 vCPUs (AMD EPYC), summing to 2.2 min.", "r²SCAN finite-difference Γ-point phonons with their ground state, 3 runs (8 atoms, 864 k-points, spin-polarised): 10 to 15 min each on 16 vCPUs (Intel Xeon), summing to 38 min.", "Together these used 11 vCPU-hours."]}}